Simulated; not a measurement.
{"formula": "Ti4CN3", "space_group": "Pm-3m", "property": "vacancy", "of": {"defect": "N vacancy", "charge": 0}, "method": {"name": "r²SCAN supercell, relaxed in a fixed cell", "program": "dft", "known_error": "In 25 pure metals the vacancy's energy was 0.3 eV from the measured one on average and up to 1.1 eV off; no alloy or metallic compound was checked, and of magnetic compounds only two oxides, whose O vacancies were 0.3 and 0.9 eV too high."}, "notes": ["It is in a supercell of 72 atoms that repeats every 9.5 Å.", "In the compound the chemical potential of N is at most its element's, and wherever it is lower, the vacancy costs less by as much."], "structure": {"cell": {"a": 4.254}, "sites": [["Ti", "1a", 0, 0, 0], ["Ti", "3c", 0, 0.5, 0.5], ["C", "1b", 0.5, 0.5, 0.5], ["N", "3d", 0.5, 0, 0]], "relaxed_in": "r²SCAN", "starting_structure": "an ordered model of a disordered alloy, made by putting other elements into a structure from the Materials Project or the Crystallography Open Database and relaxing it with the learned potential PET-OMat"}, "values": {"formation_energy_with_its_atom_put_in_its_element_eV": 3.11, "the_same_with_no_atom_moved_eV": 3.55, "element_as": "N₂ molecules", "change_of_net_moment_muB": 0.0}, "ground_state": {"method": "r²SCAN", "program": "dft", "energy_above_hull_meV_per_atom": 5, "magnetic_order": "none"}, "notes_on_the_results": {"notes": ["Relaxing moves the nearest atoms: 6 Ti by 0.10 Å outwards on average.", "A learned potential (PET-OMat) gave DFT its first guess, and found no other low minimum by pushing the atoms around this vacancy."]}, "run_times": {"this_property": ["The learned potential PET-OMat, relaxations of a supercell with a vacancy (71 atoms, 1 defect position): 20 s on 16 vCPUs (AMD EPYC).", "r²SCAN relaxation in a fixed cell, 2 runs (3×3×3 k-mesh): 35 s (71 atoms, 4 steps) and 47 s (72 atoms, 5 steps) on 16 vCPUs (AMD EPYC).", "r²SCAN single point, 5 runs: from 21 s (71 atoms, 3×3×3 k-mesh) to 2.1 min (71 atoms, 6×6×6 k-mesh) on 16 vCPUs (AMD EPYC), summing to 4.6 min.", "r²SCAN single point (8 atoms, 243 k-points): 12 s on 4 vCPUs (AMD EPYC).", "Together these used 1.7 vCPU-hours.", "Its runs, timed or not, include those on the perfect crystal, but not any shared ones behind its element's energy."]}}